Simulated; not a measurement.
{"formula": "ZnIn2SnP4", "space_group": "I-42m", "property": "refractive index and optical absorption", "method": {"name": "r²SCAN by independent particles, moved to HSE06's gap, without excitons, local fields, phonons or spin–orbit coupling", "program": "dft", "known_error": "In our tests on 54 crystals with direct gaps over 1.2 eV, it missed the refractive index measured below the gap by 3% on average, while Abbe numbers were about a quarter too high, and absorption near the edge was often only half the measured."}, "notes": ["The onsets share the error of HSE06's gap. In our tests on 150 semiconductors to which it gave 1 to 4 eV, HSE06 missed the measured gap by 0.3 eV on average, and was up to about 1 eV too narrow in ionic ones."], "caution": "Some of these results are doubtful; see the notes after them.", "values": {"refractive_index_at_long_wavelengths": 3.08, "electronic_permittivity": 9.51, "refractive_index_at_589_nm": 3.53, "refractive_index_at_589_nm_by_polarisation": {"across c": 3.54, "along c": 3.52}, "birefringence_at_long_wavelengths": 0.01, "birefringence_at_589_nm": 0.012, "abbe_number": null, "onset_of_direct_absorption_at_1_per_μm_eV": 1.52, "onset_above_band_gap_eV": 0.05, "onset_of_direct_absorption_at_10_per_μm_eV": 2.52, "direct_absorption_at_589_nm_per_μm": 5.0, "efficiency_of_an_ideal_solar_cell_0.5_μm_thick_by_direct_absorption_percent": 29.9}, "structure": {"cell": {"a": 5.775, "c": 11.588}, "sites": [["Zn", "2a", 0, 0, 0], ["In", "4d", 0, 0.5, 0.25], ["Sn", "2b", 0, 0, 0.5], ["P", "8i", 0.2401, 0.2401, 0.1189]], "relaxed_in": "r²SCAN", "starting_structure": "a calculated one, made by putting other elements into a structure from the Materials Project or the Crystallography Open Database and relaxing it with the learned potential PET-OMat"}, "ground_state": {"method": "r²SCAN", "program": "dft", "energy_above_hull_meV_per_atom": 8, "magnetic_order": "none"}, "notes_on_the_results": {"notes": ["Every transition is moved up by 0.39 eV, which makes the least direct gap 1.46 eV, as in HSE06. That is also its band gap.", "The transition across r²SCAN's least direct gap, at Γ, is allowed: its Kane energy 2|p|²/m is 8.0 eV, as a mean over polarisations (12 across c and 0.00 along c). That is summed over the 2 transitions within about 0.03 eV of the lowest. Another strong transition lies only 0.04 eV higher, and isn't counted.", "The polarisations' onsets lie close together: their spread, from where one reaches 1 per μm to where all do, is 0.05 eV.", "Up to 8 eV, the mean ε₂, smoothed, has a peak of 21 at 5.0 eV.", "Light of 589 nm lies above the direct gap, so the index there is the real part of a complex one, which we haven't tested and which can change fast with the wavelength. The mean index rises by 0.3242 from 656 to 486 nm, for an Abbe number of 7.8, which doesn't count, since the crystal absorbs at or near those wavelengths.", "Sunlight (AM1.5G) offers 30.4 mA/cm² above the band gap of 1.46 eV, of which a film 500 nm thick on a mirror, with no reflection at its front, absorbs 27.9. With only the radiative loss of a perfect absorber with that gap, a film's efficiency would be 29.9%.", "The remaining notes are on the crystal's structure and ground state.", "At its size, the gap in r²SCAN is typically 20 to 40% too narrow, by our tests, and can be under half the real one."]}, "run_times": {"this_property": ["HSE06 single point with band energies (8 atoms, 75 k-points, bands at 3 k-points): 2.1 min on 16 vCPUs (Intel Xeon).", "r²SCAN single point with independent-particle optics, 2 runs (8 atoms, 5×5×5 k-mesh): 19 s (1 k-point for the optics, 13 empty bands) and 69 s (36 empty bands) on 4 vCPUs.", "Together these used 39 vCPU-minutes."]}}